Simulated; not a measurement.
{"material": "amorphous Si₆₆Al₃₄ oxynitride with 65% N", "nominal_atomic_percent": {"Al": 14.28, "N": 37.7, "O": 20.3, "Si": 27.72}, "how_its_cells_were_made": "The learned potential PET-MAD-S 1.6 cooled 6 melts of about 100 atoms (starting temperature 3800 to 4300 K) at 83 to 95 K/ps, with its pressure corrected to DFT's, to 45% of their starting temperature, and then to 300 K in a few ps. VASP, in r²SCAN+rVV10 without spin, then relaxed each glass's atoms and volume at 0 K. Springs kept the hot anions from pairing. So fast a quench leaves more disorder than a real glass has, and the composition may really crystallise or unmix.", "cell": "Number 2 of 6. One cell's values scatter about the glass's.", "atoms_in_the_cell": {"Al": 14, "N": 38, "O": 20, "Si": 28}, "structure": {"method": "A learned potential's quench, last relaxed in r²SCAN+rVV10 by our DFT code.", "cubic_cell_side_angstrom": 10.404, "positions_angstrom": {"Al": [[6.11, 7.44, 4.58], [1.87, 1.51, 7.93], [6.74, 0.95, 8.46], [6.21, 9.33, 7.01], [7.45, 3.79, 7.99], [10.36, 3.38, 9.71], [1.22, 8.67, 7.29], [7.53, 3.04, 3.39], [9.93, 2.79, 6.57], [8.63, 8.06, 0.47], [10.24, 4.73, 3.94], [7.88, 5.97, 2.5], [5.99, 6.59, 7.97], [9.87, 0.88, 9.51]], "N": [[4.36, 7.49, 1.58], [7.64, 7.34, 3.68], [0.54, 3.52, 2.74], [8.63, 4.09, 6.68], [0.52, 1.91, 0.53], [10.38, 6.61, 3.67], [2.35, 10.1, 1.35], [9.23, 6.33, 1.25], [6.95, 8.63, 0.98], [1.24, 7.47, 0.76], [1.78, 7.15, 8.34], [0.16, 2.2, 8.29], [9.79, 9.08, 7.32], [4.27, 7.05, 7.49], [1.9, 7.62, 5.87], [3.0, 3.21, 4.11], [3.15, 2.63, 1.46], [5.18, 1.29, 5.1], [5.24, 10.25, 8.2], [8.28, 4.69, 3.95], [4.36, 6.84, 4.58], [6.13, 3.15, 0.35], [8.92, 6.74, 6.08], [8.39, 2.51, 1.86], [9.92, 8.86, 1.85], [7.55, 0.16, 6.66], [8.07, 1.1, 9.75], [6.71, 5.87, 1.03], [8.51, 4.18, 9.79], [4.94, 9.74, 2.85], [8.98, 7.16, 9.21], [3.25, 5.99, 10.1], [0.53, 5.08, 9.83], [2.94, 1.22, 9.44], [6.35, 5.04, 8.67], [6.48, 2.41, 7.44], [3.09, 5.05, 6.26], [9.44, 9.23, 4.66]], "O": [[0.29, 9.77, 9.86], [3.44, 9.55, 5.03], [2.3, 10.12, 7.58], [5.47, 7.38, 9.58], [2.48, 8.25, 3.16], [7.14, 7.94, 7.56], [6.36, 5.97, 5.93], [4.59, 4.76, 1.81], [7.65, 2.12, 4.81], [5.27, 4.02, 5.11], [0.64, 3.94, 5.46], [5.88, 9.06, 5.28], [5.59, 2.8, 2.94], [2.46, 2.42, 6.62], [3.4, 8.86, 9.59], [10.21, 0.87, 2.97], [9.98, 1.16, 5.92], [6.16, 0.86, 1.15], [7.73, 10.28, 2.92], [2.3, 5.31, 2.24]], "Si": [[7.33, 1.91, 0.64], [6.74, 1.59, 6.0], [9.31, 9.94, 3.12], [8.83, 7.68, 7.58], [10.09, 2.22, 2.05], [4.84, 10.13, 4.52], [9.15, 7.53, 4.55], [1.6, 6.35, 9.84], [0.97, 9.18, 0.8], [4.83, 3.2, 1.45], [6.46, 9.91, 1.98], [6.81, 4.66, 10.23], [3.57, 5.95, 1.38], [2.31, 1.35, 0.59], [3.0, 7.98, 4.68], [2.28, 3.66, 5.65], [3.53, 8.96, 2.11], [9.35, 5.69, 10.02], [4.63, 5.46, 5.55], [2.67, 6.57, 6.96], [9.19, 10.18, 6.12], [0.12, 7.13, 2.06], [3.64, 10.22, 8.72], [3.82, 7.34, 9.14], [5.89, 7.34, 0.76], [2.24, 3.66, 2.6], [8.05, 5.27, 5.66], [4.64, 2.73, 4.35]]}}, "density": {"method": "The volume that VASP's r²SCAN+rVV10 gave after the learned potential's quench.", "known_error": "It was 4% from the measured density (root mean square) in 45 oxide glasses and dense films.", "g_per_cm3": 2.97}, "thermal_conductivity": {"method": "Calculated by the harmonic theory of Allen and Feldman, in r²SCAN+rVV10 without spin, by our plane-wave PAW DFT code. That relaxed the cell's atoms again at its volume, to 0.003 eV/Å, and found its force constants by perturbation theory, at 500 eV and Γ. They were interpolated to 4×4×4 wavevectors, with the long-ranged forces of the Born charges. A mode's diffusivity sums its couplings to the others by the heat flux, and we gave that sum's delta function a Gaussian's standard deviation of 1.7 meV, which is four spacings of the lower half of the modes. The modes have Bose–Einstein statistics, and the structure is frozen at every temperature. Anharmonicity, the long free paths of sound waves, any electrons' heat and a film's interfaces are left out.", "known_error": "It usually reads low, and it failed its check on films. For about 55 bulk oxide glasses at room temperature, it gave a median 0.8 of the measured value, and 0.65 to 1.1 for eight in ten. About a quarter of those were measured as diffusivities, which we multiplied by our own heat capacities. For 19 oxide and nitride films the median was 0.8 too, but that range was 0.5 to 1.6, and it predicted the changes between one laboratory's films no better than assuming none. In–Zn and In–Ga–Zn oxides read 0.45 to 0.75, and no oxide of Hf or Zr could be checked. Other temperatures are nearly unchecked, and the cold values can be much lower still, as Si₃N₄'s was at 100 K.", "cautions": ["Some of these results are doubtful; see the notes after them."], "at_300_k_w_per_m_k": 1.31, "along_x_y_and_z_at_300_k_w_per_m_k": [1.21, 1.43, 1.29], "by_temperature_w_per_m_k": {"100 K": 0.483, "150 K": 0.777, "200 K": 1.01, "250 K": 1.18, "300 K": 1.31, "400 K": 1.49, "500 K": 1.6, "600 K": 1.66}, "notes_on_the_results": {"cautions": ["In this cell, halving or doubling the Gaussian changes the value at 100 K by 16%."]}}, "dielectric_response": {"method": "Perturbation theory in r²SCAN+rVV10 by our DFT code, on a shifted 2×2×2 mesh, with the ions' part from the harmonic modes at Γ. One soft mode can dominate that part in a cell.", "known_error": "These weren't themselves checked against measurements. In 356 oxide cells both constants were a median 2% above those of a method in VASP, whose static constant erred by about 25% against measured oxides. That one was 1.6 to 1.8 times too high for five of nine films with much La or Zr, and only 0.4 to 0.6 of the four highest measured constants, those of Nb₂O₅, SrTa₂O₆, LaLuO₃ and a bismuth borate.", "electronic_dielectric_constant": 3.58, "static_dielectric_constant": 8.04, "mean_born_charges_e": {"Al": 2.7, "N": -2.33, "O": -2.0, "Si": 3.24}}, "run_times": ["r²SCAN+rVV10 relaxation, perturbation theory with a field and Allen–Feldman sums in our DFT code (100 atoms): 325 s on 16 vCPUs (AMD EPYC)."]}